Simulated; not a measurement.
{"material": "RhGe on 6H-SiC(000-1)", "family": "contacts to silicon carbide", "design": {"semiconductor": "6H-SiC", "face": "(000-1)", "contact": "RhGe"}, "name": "RhGe on 6H-SiC(000-1)", "semiconductor": "6H-SiC", "semiconductor_face": "(000-1)", "contact": "RhGe", "contact_structure": "MnP type", "contact_space_group": "Pnma", "spin": "none, so any magnetic order is left out", "terminating_element": null, "segregated_element": null, "method": "Periodic cells of alternating semiconductor and contact, each with two interfaces and its own orientation of the contact, which takes the strain. The learned potential PET-MAD chose each cell's endings and arrangement. Our DFT code then relaxed all but the semiconductor's middle in r²SCAN (PAW, 480 eV). A barrier joins r²SCAN's Fermi level to the bulk's HSE06 band edges through the electrostatic potential in that middle, with spin–orbit coupling in the valence edge. It is the named face's, and the interface energy is the mean of that face's and the opposite one's. The interface energy is against the bulk semiconductor and the strained contact, whose strain energy is the learned potential's, at the chemical potentials given, which are in the middle of any range that is left free, and against the pure element for any added atoms. That with no reservoir has each cell at the potentials that favour it least, of those that the two crystals allow. A relaxation has settled once its forces are under 0.12 eV/Å and the next step promises under 0.03 eV, or once they are under 0.35 eV/Å and two steps have gained under 0.03 eV.", "check_against_measurements": {"summary": "This method failed its comparison with measurements on such contacts. Against 8 published barriers of cleanly laid or reacted contacts on bare 6H-SiC, it was 0.39 eV off (root mean square), and 0.18 eV too high on average. Seven more, on oxygen-covered 3C-SiC, were 0.71 eV too low. Over all 15, the difference between two contacts was 0.51 eV off, which is worse than the 0.41 eV of predicting none, and had the right sign in only 12 of 23 pairs that differ by 0.2 eV or more. Most compounds, and interface energies, are unchecked. The calculated gaps are 0.11 to 0.14 eV under the measured ones in Hara's thesis (Kyoto University). So these values are this method's, and aren't known to be a real contact's.", "properties": {}}, "notes": ["on this polar face the barrier is rough, as the potential's slope in the semiconductor's middle is followed in a straight line to the face", "every interface is clean and at 0 K; the search lets the outer 3 to 4 Å of each crystal mix, which for a reactive metal can take up most or all of the contact, as that may be only 11 Å thick", "the search is short and can miss the lowest arrangement, and the barriers have no image lowering or band bending", "the k-mesh is shifted to leave out the zone's centre, so states at a band's very edge aren't sampled; a negative barrier means that the Fermi level lies in the band, and its size is rough", "VASP supplied the band edges' small steps from the k-mesh to the true extrema, and the spin–orbit shift", "the search could add or remove outer atoms, so the element that meets the contact needn't be the one that usually ends this face"], "caution": "Some of these results are doubtful; see the notes after them.", "electron_barrier_eV": 0.91, "hole_barrier_eV": 2.0, "hse06_band_gap_eV": 2.91, "interface_energy_J_per_m2": 1.53, "interface_energy_with_no_reservoir_J_per_m2": 2.2, "values_are": "means over the cells", "cells_without_a_result": 0, "barrier_standard_error_eV": 0.19, "barrier_standard_error_is": "from the 0.27 eV by which such a contact's cells usually scatter", "chemical_potentials_against_the_elements_eV": {"Si": -0.36, "C": -0.36, "Rh": -0.56, "Ge": -0.56}, "cells": [{"contact_face": "(100)", "contact_strains_percent": [6.9, -4.2], "area_angstrom2": 65.6, "formula": "C63Ge24Rh31Si72", "electron_barrier_eV": 0.88, "hole_barrier_eV": 2.03, "interface_energy_J_per_m2": 1.48, "rough_electron_barrier_at_the_opposite_face_eV": 1.36, "k_mesh": [4, 4, 1], "largest_force_eV_per_angstrom": 0.076, "relaxation_settled": true, "thickest_mixed_layer_angstrom": 0.0, "contact_atoms": 55, "contact_atoms_over_3.6_angstrom_from_the_semiconductors": 35, "structure_from_the_learned_potential": {"lattice_angstrom": [[6.153, 0.0, 0.0], [0.0, 10.658, 0.0], [1.333, 5.206, 34.963]], "species": ["Rh", "Rh", "Rh", "Rh", "Rh", "Rh", "Ge", "Ge", "Ge", "Ge", "Ge", "Ge", "Rh", "Rh", "Rh", "Rh", "Rh", "Rh", "Si", "Si", "Si", "Si", "Si", "Si", "Si", "Si", "C", "C", "C", "C", "C", "C", "C", "Si", "Si", "Si", "Si", "Si", "Si", "Si", "C", "C", "C", "C", "C", "C", "C", "C", "Si", "Si", "Si", "Si", "Si", "Si", "Si", "Si", "Si", "C", "C", "C", "C", "C", "C", "C", "C", "Si", "Si", "Si", "Si", "Si", "Si", "Si", "Si", "C", "C", "C", "C", "C", "C", "C", "C", "Si", "Si", "Si", "Si", "Si", "Si", "Si", "Si", "C", "C", "C", "C", "C", "C", "C", "C", "Si", "Si", "Si", "Si", "Si", "Si", "Si", "Si", "C", "C", "C", "C", "C", "C", "C", "C", "Si", "Si", "Si", "Si", "Si", "Si", "Si", "Si", "C", "C", "C", "C", "C", "C", "C", "C", "Si", "Si", "Si", "Si", "Si", "Si", "Si", "Si", "C", "C", "C", "C", "C", "C", "C", "C", "Si", "Si", "Si", "Si", "Si", "Si", "Si", "Si", "Rh", "Rh", "Rh", "Rh", "Rh", "Rh", "Rh", "Ge", "Ge", "Ge", "Ge", "Ge", "Ge", "Rh", "Rh", "Rh", "Rh", "Rh", "Rh", "Ge", "Ge", "Ge", "Ge", "Ge", "Ge", "Rh", "Rh", "Rh", "Rh", "Rh", "Rh", "Ge", "Ge", "Ge", "Ge", "Ge", "Ge"], "cartesian_positions_angstrom": [[3.694, 6.904, -15.289], [6.259, 1.614, -15.218], [3.746, 10.421, -15.203], [6.225, 5.137, -15.077], [6.139, 8.68, -15.038], [3.812, 3.405, -15.039], [2.54, 1.576, -14.112], [2.227, 8.73, -14.134], [2.383, 5.097, -14.02], [5.253, 6.926, -13.354], [5.365, 10.572, -13.322], [5.492, 3.413, -13.198], [2.932, 7.019, -12.634], [0.737, 1.588, -12.552], [0.6, 5.371, -12.259], [3.072, 10.303, -12.405], [0.442, 8.713, -12.208], [3.116, 3.578, -11.973], [3.111, 1.477, -10.798], [4.973, 4.541, -10.741], [1.838, 4.251, -10.105], [4.595, 9.769, -10.466], [0.1, 6.968, -10.404], [1.72, 9.806, -10.423], [0.067, 1.756, -10.352], [3.128, 7.06, -10.346], [0.063, 8.859, -9.915], [4.653, 0.883, -9.803], [4.673, 6.165, -9.766], [6.228, 3.518, -9.735], [1.619, 0.896, -9.718], [3.15, 8.832, -9.698], [1.632, 6.138, -9.685], [0.029, 8.88, -7.948], [4.602, 0.897, -7.918], [4.639, 6.19, -7.877], [6.119, 3.549, -7.871], [1.566, 0.896, -7.862], [3.113, 8.872, -7.845], [1.554, 6.214, -7.822], [6.156, 10.655, -7.293], [4.659, 7.98, -7.27], [1.546, 8.005, -7.255], [4.553, 2.681, -7.297], [1.494, 2.657, -7.21], [3.095, -0.004, -7.239], [6.162, 5.318, -7.226], [3.093, 5.347, -7.205], [2.972, 3.6, -7.894], [6.155, 5.326, -5.341], [1.541, 8.001, -5.355], [0.001, -0.002, -5.376], [1.527, 2.662, -5.338], [3.084, 5.331, -5.332], [4.635, 7.992, -5.363], [3.086, 10.658, -5.354], [4.594, 2.67, -5.374], [4.622, 6.221, -4.71], [6.159, 8.886, -4.721], [4.619, 0.893, -4.729], [6.138, 3.55, -4.718], [1.54, 6.222, -4.715], [3.088, 8.878, -4.726], [1.539, 0.88, -4.721], [3.068, 3.552, -4.711], [4.615, 6.217, -2.831], [6.153, 8.882, -2.831], [4.615, 0.888, -2.831], [6.153, 3.553, -2.831], [1.538, 6.217, -2.831], [3.077, 8.882, -2.831], [1.538, 0.888, -2.831], [3.077, 3.553, -2.831], [3.077, 7.105, -2.204], [4.615, 9.77, -2.204], [3.077, 1.776, -2.204], [4.615, 4.441, -2.204], [6.153, 7.105, -2.204], [1.538, 9.77, -2.204], [6.153, 1.776, -2.204], [1.538, 4.441, -2.204], [3.077, 7.105, -0.317], [4.615, 9.77, -0.317], [3.077, 1.776, -0.317], [4.615, 4.441, -0.317], [6.153, 7.105, -0.317], [1.538, 9.77, -0.317], [6.153, 1.776, -0.317], [1.538, 4.441, -0.317], [6.153, 5.329, 0.307], [1.538, 7.993, 0.307], [0.0, 0.0, 0.307], [1.538, 2.664, 0.307], [3.077, 5.329, 0.307], [4.615, 7.993, 0.307], [3.077, 10.658, 0.307], [4.615, 2.664, 0.307], [6.153, 5.329, 2.2], [1.538, 7.993, 2.2], [0.0, 0.0, 2.2], [1.538, 2.664, 2.2], [3.077, 5.329, 2.2], [4.615, 7.993, 2.2], [3.077, 10.658, 2.2], [4.615, 2.664, 2.2], [3.077, 7.105, 2.831], [4.615, 9.77, 2.831], [3.077, 1.776, 2.831], [4.615, 4.441, 2.831], [6.153, 7.105, 2.831], [1.538, 9.77, 2.831], [6.153, 1.776, 2.831], [1.538, 4.441, 2.831], [3.082, 7.102, 4.725], [4.62, 9.765, 4.72], [3.069, 1.776, 4.713], [4.61, 4.446, 4.713], [6.152, 7.102, 4.736], [1.538, 9.762, 4.711], [6.151, 1.769, 4.696], [1.543, 4.446, 4.705], [4.612, 6.213, 5.396], [6.163, 8.877, 5.376], [4.613, 0.889, 5.332], [6.157, 3.551, 5.294], [1.547, 6.218, 5.372], [3.076, 8.878, 5.346], [1.526, 0.875, 5.334], [3.072, 3.56, 5.346], [0.011, 3.534, 7.144], [4.6, 0.9, 7.208], [3.082, 8.897, 7.226], [1.518, 0.864, 7.215], [3.069, 3.548, 7.234], [1.556, 6.215, 7.265], [0.012, 8.882, 7.277], [4.611, 6.213, 7.312], [1.541, 2.629, 7.784], [4.618, 2.691, 7.798], [3.065, 0.027, 7.828], [0.024, 5.291, 7.836], [4.616, 8.013, 7.888], [6.112, 0.01, 7.89], [1.573, 7.993, 7.928], [3.065, 5.306, 7.952], [1.212, 2.471, 9.617], [0.115, 4.893, 9.646], [4.986, 2.838, 9.627], [4.469, 8.511, 9.696], [3.231, 10.595, 9.718], [5.864, 10.655, 9.8], [1.722, 7.909, 9.838], [2.975, 5.239, 9.862], [1.503, 0.578, 11.125], [0.056, 8.616, 11.225], [1.192, 6.02, 11.225], [3.549, 7.253, 11.301], [4.371, 1.426, 11.29], [4.686, 4.706, 11.319], [2.166, 3.382, 11.48], [6.04, 3.067, 12.516], [5.61, 10.477, 12.66], [5.528, 6.666, 12.7], [2.759, 1.552, 13.18], [2.647, 8.619, 13.187], [2.804, 4.99, 13.252], [5.035, 8.584, 14.092], [1.373, 10.44, 14.137], [1.39, 6.743, 14.12], [5.083, 4.809, 14.208], [5.052, 1.582, 14.213], [1.426, 3.24, 14.364], [3.739, 6.762, 15.288], [3.694, 10.361, 15.286], [3.673, 3.227, 15.446], [0.634, 5.043, 15.995], [0.617, 8.577, 15.853], [0.617, 1.452, 16.007], [4.447, 5.066, 17.003], [4.463, 8.581, 16.977], [4.432, 1.399, 16.971], [1.95, 6.859, 16.955], [1.949, 10.298, 17.015], [1.936, 3.24, 17.143], [5.802, 6.829, 18.114], [5.82, 10.315, 18.124], [5.76, 3.222, 18.072], [2.701, 5.037, 18.754], [2.766, 8.59, 18.764], [2.695, 1.443, 18.771]]}, "structure_relaxed_in_r2scan": {"lattice_angstrom": [[6.153, 0.0, 0.0], [0.0, 10.658, 0.0], [1.07, 5.213, 34.867]], "species": ["Rh", "Rh", "Rh", "Rh", "Rh", "Rh", "Ge", "Ge", "Ge", "Ge", "Ge", "Ge", "Rh", "Rh", "Rh", "Rh", "Rh", "Rh", "Si", "Si", "Si", "Si", "Si", "Si", "Si", "Si", "C", "C", "C", "C", "C", "C", "C", "Si", "Si", "Si", "Si", "Si", "Si", "Si", "C", "C", "C", "C", "C", "C", "C", "C", "Si", "Si", "Si", "Si", "Si", "Si", "Si", "Si", "Si", "C", "C", "C", "C", "C", "C", "C", "C", "Si", "Si", "Si", "Si", "Si", "Si", "Si", "Si", "C", "C", "C", "C", "C", "C", "C", "C", "Si", "Si", "Si", "Si", "Si", "Si", "Si", "Si", "C", "C", "C", "C", "C", "C", "C", "C", "Si", "Si", "Si", "Si", "Si", "Si", "Si", "Si", "C", "C", "C", "C", "C", "C", "C", "C", "Si", "Si", "Si", "Si", "Si", "Si", "Si", "Si", "C", "C", "C", "C", "C", "C", "C", "C", "Si", "Si", "Si", "Si", "Si", "Si", "Si", "Si", "C", "C", "C", "C", "C", "C", "C", "C", "Si", "Si", "Si", "Si", "Si", "Si", "Si", "Si", "Rh", "Rh", "Rh", "Rh", "Rh", "Rh", "Rh", "Ge", "Ge", "Ge", "Ge", "Ge", "Ge", "Rh", "Rh", "Rh", "Rh", "Rh", "Rh", "Ge", "Ge", "Ge", "Ge", "Ge", "Ge", "Rh", "Rh", "Rh", "Rh", "Rh", "Rh", "Ge", "Ge", "Ge", "Ge", "Ge", "Ge"], "cartesian_positions_angstrom": [[4.042, 6.842, -15.282], [6.539, 1.724, -15.031], [4.015, 10.55, -15.227], [6.542, 5.048, -14.92], [6.422, 8.738, -14.968], [4.109, 3.44, -14.938], [2.758, 1.65, -14.061], [2.617, 8.698, -14.327], [2.681, 5.168, -13.954], [5.613, 6.864, -13.438], [5.588, 10.655, -13.434], [5.816, 3.333, -13.069], [3.314, 7.14, -12.634], [1.091, 1.336, -12.271], [0.96, 5.53, -12.032], [3.276, 10.273, -12.479], [0.111, 8.8, -12.064], [3.266, 3.572, -11.941], [3.22, 1.468, -10.817], [5.107, 4.577, -10.763], [1.966, 4.161, -10.057], [4.604, 9.732, -10.454], [0.092, 6.999, -10.328], [1.771, 9.754, -10.49], [0.03, 1.795, -10.303], [3.18, 7.07, -10.354], [0.114, 8.851, -9.852], [4.684, 0.86, -9.774], [4.703, 6.146, -9.727], [6.298, 3.522, -9.706], [1.639, 0.885, -9.837], [3.164, 8.814, -9.666], [1.677, 6.099, -9.756], [0.034, 8.881, -7.93], [4.605, 0.896, -7.901], [4.643, 6.185, -7.856], [6.133, 3.546, -7.854], [1.558, 0.898, -7.907], [3.108, 8.859, -7.838], [1.555, 6.197, -7.847], [6.163, 10.659, -7.291], [4.663, 7.98, -7.252], [1.546, 7.983, -7.254], [4.565, 2.679, -7.288], [1.502, 2.64, -7.21], [3.082, -0.004, -7.258], [6.174, 5.314, -7.219], [3.09, 5.346, -7.202], [2.985, 3.595, -7.876], [6.16, 5.323, -5.337], [1.54, 7.99, -5.355], [0.005, -0.003, -5.374], [1.528, 2.653, -5.34], [3.082, 5.332, -5.331], [4.636, 7.989, -5.357], [3.078, 10.66, -5.36], [4.594, 2.67, -5.368], [4.624, 6.218, -4.709], [6.162, 8.885, -4.72], [4.619, 0.89, -4.733], [6.144, 3.547, -4.716], [1.543, 6.219, -4.709], [3.087, 8.878, -4.73], [1.539, 0.881, -4.716], [3.066, 3.553, -4.711], [4.615, 6.217, -2.831], [6.153, 8.882, -2.831], [4.615, 0.888, -2.831], [6.153, 3.553, -2.831], [1.538, 6.217, -2.831], [3.077, 8.882, -2.831], [1.538, 0.888, -2.831], [3.077, 3.553, -2.831], [3.077, 7.105, -2.204], [4.615, 9.77, -2.204], [3.077, 1.776, -2.204], [4.615, 4.441, -2.204], [6.153, 7.105, -2.204], [1.538, 9.77, -2.204], [6.153, 1.776, -2.204], [1.538, 4.441, -2.204], [3.077, 7.105, -0.317], [4.615, 9.77, -0.317], [3.077, 1.776, -0.317], [4.615, 4.441, -0.317], [6.153, 7.105, -0.317], [1.538, 9.77, -0.317], [6.153, 1.776, -0.317], [1.538, 4.441, -0.317], [6.153, 5.329, 0.307], [1.538, 7.993, 0.307], [0.0, 0.0, 0.307], [1.538, 2.664, 0.307], [3.077, 5.329, 0.307], [4.615, 7.993, 0.307], [3.077, 10.658, 0.307], [4.615, 2.664, 0.307], [6.153, 5.329, 2.2], [1.538, 7.993, 2.2], [0.0, 0.0, 2.2], [1.538, 2.664, 2.2], [3.077, 5.329, 2.2], [4.615, 7.993, 2.2], [3.077, 10.658, 2.2], [4.615, 2.664, 2.2], [3.077, 7.105, 2.831], [4.615, 9.77, 2.831], [3.077, 1.776, 2.831], [4.615, 4.441, 2.831], [6.153, 7.105, 2.831], [1.538, 9.77, 2.831], [6.153, 1.776, 2.831], [1.538, 4.441, 2.831], [3.083, 7.103, 4.727], [4.621, 9.769, 4.724], [3.069, 1.777, 4.717], [4.608, 4.449, 4.714], [6.153, 7.103, 4.736], [1.541, 9.762, 4.714], [6.153, 1.77, 4.702], [1.541, 4.449, 4.707], [4.612, 6.215, 5.393], [6.163, 8.877, 5.371], [4.614, 0.892, 5.338], [6.152, 3.552, 5.292], [1.545, 6.22, 5.368], [3.081, 8.879, 5.35], [1.529, 0.872, 5.335], [3.07, 3.56, 5.341], [0.001, 3.53, 7.14], [4.601, 0.898, 7.221], [3.093, 8.892, 7.232], [1.523, 0.86, 7.225], [3.061, 3.545, 7.226], [1.555, 6.214, 7.264], [0.013, 8.879, 7.273], [4.613, 6.207, 7.313], [1.528, 2.625, 7.778], [4.607, 2.693, 7.811], [3.072, 0.019, 7.847], [0.023, 5.283, 7.828], [4.625, 8.002, 7.898], [6.116, 0.0, 7.887], [1.577, 7.993, 7.92], [3.062, 5.3, 7.936], [1.217, 2.55, 9.616], [0.16, 4.882, 9.636], [4.871, 2.906, 9.657], [4.508, 8.487, 9.725], [3.242, 10.604, 9.743], [5.861, 10.595, 9.792], [1.736, 7.922, 9.822], [3.004, 5.226, 9.846], [1.47, 0.682, 11.085], [0.139, 8.643, 11.242], [1.245, 6.009, 11.199], [3.543, 7.288, 11.353], [4.459, 1.412, 11.266], [4.731, 4.746, 11.297], [2.25, 3.386, 11.454], [6.119, 3.122, 12.484], [5.714, 10.515, 12.654], [5.584, 6.686, 12.693], [2.848, 1.6, 13.21], [2.743, 8.677, 13.228], [2.86, 5.027, 13.238], [5.114, 8.626, 14.049], [1.452, 10.477, 14.122], [1.451, 6.811, 14.098], [5.15, 4.846, 14.186], [5.133, 1.613, 14.178], [1.487, 3.264, 14.35], [3.806, 6.794, 15.252], [3.767, 10.408, 15.25], [3.73, 3.257, 15.422], [0.689, 5.079, 15.999], [0.669, 8.616, 15.849], [0.667, 1.48, 16.012], [4.48, 5.116, 16.948], [4.513, 8.602, 16.927], [4.468, 1.411, 16.935], [2.03, 6.915, 16.961], [2.034, 10.312, 17.002], [1.997, 3.269, 17.138], [5.897, 6.888, 18.044], [5.922, 10.294, 18.054], [5.787, 3.257, 18.004], [2.696, 5.122, 18.701], [2.883, 8.616, 18.738], [2.702, 1.42, 18.736]]}}, {"contact_face": "(010)", "contact_strains_percent": [-4.2, -5.8], "area_angstrom2": 32.8, "formula": "C32Ge18Rh19Si36", "electron_barrier_eV": 0.94, "hole_barrier_eV": 1.97, "interface_energy_J_per_m2": 1.57, "rough_electron_barrier_at_the_opposite_face_eV": 1.49, "k_mesh": [6, 4, 1], "largest_force_eV_per_angstrom": 0.027, "relaxation_settled": true, "thickest_mixed_layer_angstrom": 0.0, "contact_atoms": 37, "contact_atoms_over_3.6_angstrom_from_the_semiconductors": 28, "structure_from_the_learned_potential": {"lattice_angstrom": [[4.615, 2.664, 0.0], [-3.077, 5.329, 0.0], [0.279, 0.521, 39.175]], "species": ["Ge", "Ge", "Rh", "Rh", "Rh", "Rh", "Ge", "Ge", "Si", "Si", "Si", "Si", "C", "C", "C", "C", "Si", "Si", "Si", "Si", "C", "C", "C", "C", "Si", "Si", "Si", "Si", "C", "C", "C", "C", "Si", "Si", "Si", "Si", "C", "C", "C", "C", "Si", "Si", "Si", "Si", "C", "C", "C", "C", "Si", "Si", "Si", "Si", "C", "C", "C", "C", "Si", "Si", "Si", "Si", "C", "C", "C", "C", "Si", "Si", "Si", "Si", "C", "C", "C", "C", "Si", "Si", "Si", "Si", "Rh", "Rh", "Ge", "Rh", "Ge", "Rh", "Ge", "Rh", "Ge", "Ge", "Rh", "Ge", "Rh", "Rh", "Rh", "Ge", "Ge", "Ge", "Rh", "Ge", "Rh", "Rh", "Rh", "Ge", "Ge", "Ge", "Rh", "Ge", "Rh"], "cartesian_positions_angstrom": [[1.11, 2.061, -14.511], [2.337, 5.265, -14.51], [-2.622, 5.02, -14.465], [-0.044, 5.881, -14.466], [-0.573, 1.912, -12.808], [1.368, 3.881, -12.805], [3.234, 2.258, -12.69], [-1.042, 4.338, -12.688], [1.549, 4.38, -10.463], [-0.048, 1.818, -10.464], [0.016, 7.11, -10.358], [-1.528, 4.454, -10.358], [1.516, 0.918, -9.801], [1.551, 6.185, -9.799], [3.083, 3.548, -9.73], [-0.004, 3.564, -9.729], [1.53, 0.902, -7.888], [1.544, 6.207, -7.887], [3.079, 3.554, -7.864], [0.002, 3.556, -7.863], [-0.004, 5.34, -7.257], [1.545, 7.988, -7.256], [1.537, 2.667, -7.239], [3.076, 5.329, -7.24], [-1.538, 2.666, -5.35], [-0.0, 5.334, -5.357], [0.004, -0.002, -5.356], [1.539, 2.665, -5.35], [1.538, 6.217, -4.719], [1.538, 0.888, -4.719], [3.079, 3.552, -4.72], [0.0, 3.556, -4.72], [1.538, 6.217, -2.831], [1.538, 0.888, -2.831], [3.077, 3.553, -2.831], [0.0, 3.553, -2.831], [0.0, 7.105, -2.204], [0.0, 1.776, -2.204], [1.538, 4.441, -2.204], [-1.538, 4.441, -2.204], [0.0, 7.105, -0.317], [0.0, 1.776, -0.317], [1.538, 4.441, -0.317], [-1.538, 4.441, -0.317], [-1.538, 2.664, 0.307], [0.0, 5.329, 0.307], [0.0, 0.0, 0.307], [1.538, 2.664, 0.307], [-1.538, 2.664, 2.2], [0.0, 5.329, 2.2], [0.0, 0.0, 2.2], [1.538, 2.664, 2.2], [0.0, 7.105, 2.831], [0.0, 1.776, 2.831], [1.538, 4.441, 2.831], [-1.538, 4.441, 2.831], [0.001, 7.104, 4.72], [-0.005, 1.77, 4.718], [1.547, 4.437, 4.719], [-1.543, 4.444, 4.706], [1.54, 6.219, 5.345], [1.537, 0.888, 5.352], [3.082, 3.539, 5.386], [-0.004, 3.555, 5.314], [-0.021, 3.555, 7.175], [1.549, 6.213, 7.228], [1.54, 0.896, 7.239], [3.081, 3.539, 7.304], [3.072, 5.317, 7.833], [0.014, 5.329, 7.834], [1.493, 2.674, 7.852], [-3.043, 5.316, 7.924], [1.035, 2.765, 9.675], [0.001, 5.128, 9.713], [-1.487, 2.918, 9.725], [-2.53, 5.069, 9.758], [1.896, 1.234, 11.141], [1.752, 4.295, 11.203], [3.796, 2.688, 11.768], [-0.352, 2.408, 11.983], [-0.46, 4.67, 12.424], [0.301, 6.476, 13.707], [2.577, 5.569, 13.712], [-2.298, 5.577, 13.753], [1.326, 2.604, 13.805], [-0.773, 4.961, 15.602], [-0.449, 2.451, 15.614], [3.644, 2.738, 15.608], [1.577, 4.278, 15.572], [0.274, 6.412, 17.41], [-2.317, 5.581, 17.441], [2.618, 5.735, 17.421], [1.344, 2.623, 17.412], [-0.759, 4.953, 19.244], [-0.436, 2.451, 19.235], [3.59, 2.735, 19.241], [1.589, 4.274, 19.232], [0.284, 6.41, 21.051], [-2.313, 5.581, 21.051], [2.632, 5.712, 21.076], [1.331, 2.636, 21.076], [-0.767, 4.967, 22.863], [-0.427, 2.44, 22.926], [3.603, 2.726, 22.864], [1.586, 4.284, 22.928]]}, "structure_relaxed_in_r2scan": {"lattice_angstrom": [[4.615, 2.664, 0.0], [-3.077, 5.329, 0.0], [0.309, 0.544, 39.085]], "species": ["Ge", "Ge", "Rh", "Rh", "Rh", "Rh", "Ge", "Ge", "Si", "Si", "Si", "Si", "C", "C", "C", "C", "Si", "Si", "Si", "Si", "C", "C", "C", "C", "Si", "Si", "Si", "Si", "C", "C", "C", "C", "Si", "Si", "Si", "Si", "C", "C", "C", "C", "Si", "Si", "Si", "Si", "C", "C", "C", "C", "Si", "Si", "Si", "Si", "C", "C", "C", "C", "Si", "Si", "Si", "Si", "C", "C", "C", "C", "Si", "Si", "Si", "Si", "C", "C", "C", "C", "Si", "Si", "Si", "Si", "Rh", "Rh", "Ge", "Rh", "Ge", "Rh", "Ge", "Rh", "Ge", "Ge", "Rh", "Ge", "Rh", "Rh", "Rh", "Ge", "Ge", "Ge", "Rh", "Ge", "Rh", "Rh", "Rh", "Ge", "Ge", "Ge", "Rh", "Ge", "Rh"], "cartesian_positions_angstrom": [[1.099, 2.038, -14.554], [2.317, 5.261, -14.549], [-2.69, 5.011, -14.433], [-0.082, 5.824, -14.44], [-0.538, 1.896, -12.802], [1.371, 3.912, -12.803], [3.199, 2.235, -12.682], [-1.079, 4.323, -12.683], [1.552, 4.386, -10.452], [-0.04, 1.817, -10.451], [0.019, 7.112, -10.351], [-1.524, 4.456, -10.351], [1.52, 0.919, -9.797], [1.555, 6.186, -9.799], [3.086, 3.55, -9.729], [0.001, 3.564, -9.729], [1.531, 0.903, -7.886], [1.548, 6.204, -7.887], [3.083, 3.557, -7.862], [0.006, 3.557, -7.862], [-0.001, 5.341, -7.254], [1.548, 7.987, -7.254], [1.543, 2.67, -7.236], [3.083, 5.331, -7.235], [-1.536, 2.667, -5.349], [0.001, 5.336, -5.357], [0.006, -0.002, -5.357], [1.541, 2.666, -5.349], [1.539, 6.218, -4.716], [1.539, 0.889, -4.716], [3.081, 3.552, -4.717], [0.002, 3.557, -4.717], [1.538, 6.217, -2.831], [1.538, 0.888, -2.831], [3.077, 3.553, -2.831], [0.0, 3.553, -2.831], [0.0, 7.105, -2.204], [0.0, 1.776, -2.204], [1.538, 4.441, -2.204], [-1.538, 4.441, -2.204], [0.0, 7.105, -0.317], [0.0, 1.776, -0.317], [1.538, 4.441, -0.317], [-1.538, 4.441, -0.317], [-1.538, 2.664, 0.307], [0.0, 5.329, 0.307], [0.0, 0.0, 0.307], [1.538, 2.664, 0.307], [-1.538, 2.664, 2.2], [0.0, 5.329, 2.2], [0.0, 0.0, 2.2], [1.538, 2.664, 2.2], [0.0, 7.105, 2.831], [0.0, 1.776, 2.831], [1.538, 4.441, 2.831], [-1.538, 4.441, 2.831], [0.002, 7.109, 4.723], [-0.003, 1.772, 4.719], [1.549, 4.441, 4.724], [-1.541, 4.448, 4.709], [1.543, 6.225, 5.348], [1.538, 0.892, 5.353], [3.086, 3.545, 5.384], [-0.003, 3.558, 5.317], [-0.012, 3.563, 7.18], [1.554, 6.221, 7.234], [1.544, 0.905, 7.241], [3.088, 3.552, 7.304], [3.083, 5.33, 7.848], [0.017, 5.34, 7.831], [1.504, 2.685, 7.852], [-3.038, 5.327, 7.939], [1.116, 2.769, 9.684], [0.009, 5.123, 9.699], [-1.501, 2.918, 9.744], [-2.554, 5.096, 9.791], [1.906, 1.192, 11.128], [1.724, 4.339, 11.191], [3.754, 2.692, 11.812], [-0.349, 2.402, 11.933], [-0.463, 4.653, 12.456], [0.289, 6.463, 13.744], [2.58, 5.563, 13.731], [-2.321, 5.576, 13.753], [1.307, 2.603, 13.807], [-0.784, 4.942, 15.613], [-0.433, 2.444, 15.622], [3.635, 2.755, 15.628], [1.576, 4.289, 15.574], [0.281, 6.386, 17.382], [-2.329, 5.586, 17.433], [2.627, 5.737, 17.418], [1.357, 2.608, 17.412], [-0.756, 4.928, 19.208], [-0.426, 2.426, 19.223], [3.573, 2.73, 19.194], [1.584, 4.278, 19.209], [0.278, 6.386, 21.003], [-2.336, 5.585, 20.999], [2.63, 5.742, 21.005], [1.362, 2.615, 21.015], [-0.764, 4.957, 22.784], [-0.415, 2.432, 22.832], [3.595, 2.742, 22.779], [1.582, 4.303, 22.832]]}}], "notes_on_the_results": {"notes": ["the search could add or remove atoms at the chemical potentials given, as if from a reservoir, and the interface energy includes what that gained; had the two crystals been their only source, with pure elements left over, the same cells would give 2.20 J/m², or less if those elements reacted in turn", "the learned potential has this contact's own cell up to 4% from r²SCAN's, so its choice of cells, and the strain energy that the interface energy rests on, are less sure"]}, "run_times": ["structure search with the learned potential PET-MAD, 2 runs (105 to 190 atoms): 617 to 947 s each on 16 vCPUs (AMD EPYC).", "r²SCAN relaxation in our DFT code, 2 runs (105 to 190 atoms): 110 to 1,227 s each on 16 vCPUs (Intel Xeon).", "r²SCAN single point in our DFT code (190 atoms): 681 s on 16 vCPUs (AMD EPYC).", "r²SCAN single point in our DFT code (105 atoms): 133 s on 16 vCPUs (Intel Xeon)."]}